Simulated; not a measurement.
{"formula": "UNiC2", "space_group": "P4/nmm", "property": "magnetic ground state among collinear orders", "method": {"name": "r²SCAN", "program": "dft", "known_error": "On compounds of Ce, Yb and the actinides in our tests, it told rightly whether a magnet has a net moment or is an antiferromagnet in 29 of 41, and gave moments to 30 of 43 that have no magnetic order."}, "notes": ["The moments are spins alone, and a site's is that within a sphere whose radius is about 0.4 of its atom's shortest bond.", "A label such as C1 counts that element's sites, in the structure's order.", "The values with spin–orbit coupling rest on a further run, with no atom moved and the spins started along c. All the others leave it out.", "The polarisation is averaged over about 0.1 eV.", "Moments that are too large can reverse the polarisation's sign, as they do in iron.", "A partly filled 5f shell has several states in r²SCAN, and a calculation can end in one that is up to 0.1 eV per atom above the lowest, with another gap and another ranking of the magnetic orders. In our tests, r²SCAN's volumes for metals with moments on uranium ran from 4% too small to 7% too large. In our tests against measurement, r²SCAN bound uranium's carbides too weakly, by 0.05 to 0.3 eV per atom, and most where they have least carbon.", "The moments on uranium are the spins alone, without the orbital moment, which opposes the spin and is usually as large or larger. The real moments on uranium, and their order, may be quite different, and in many such metals they vanish.", "In our tests r²SCAN made most magnetic metals' net moments too large, a few by over half. A weak moment can be several times too large, and even a large one may not be real.", "DFT can miss strong correlation in the 5f bands of uranium, so the real states at the Fermi level may be quite different."], "caution": "Some of these results are doubtful; see the notes after them.", "values": {"magnetic_order": "ferromagnetic", "kind_of_order_is_decided_in_this_method": true, "net_moment_μB_per_formula_unit": 1.82, "magnetisation_T": 0.47, "site_moments_μB": {"U": 1.01, "Ni": 0.56, "C1": -0.05}, "spin_polarisation_at_fermi_level_percent": 38, "with_spin_orbit": {"sizes_of_spin_moments_μB": {"U": 0.91, "Ni": 0.56}, "net_spin_moment_μB_per_formula_unit": 1.71}, "without_it_on_the_same_k_points": {"sizes_of_spin_moments_μB": {"U": 1.01, "Ni": 0.56}, "net_spin_moment_μB_per_formula_unit": 1.82}, "list_of_orders": [{"order": "parallel spins", "energy_meV_per_magnetic_atom": 0}, {"order": "spins opposed in none of the Ni–Ni pairs at 2.47 Å, none of the Ni–U pairs at 2.94 Å, all of the U–U pairs at 3.61 Å and all of the Ni–U pairs at 5.30 Å", "energy_meV_per_magnetic_atom": 19.8}, {"order": "spins opposed in none of the Ni–Ni pairs at 2.47 Å, half of the Ni–U pairs at 2.94 Å, all of the U–U pairs at 3.61 Å and half of the Ni–U pairs at 5.30 Å", "energy_meV_per_magnetic_atom": 28}]}, "structure": {"origin_choice": 2, "cell": {"a": 3.495, "c": 7.361}, "sites": [["U", "2c", 0.25, 0.25, 0.3208], ["Ni", "2a", 0.75, 0.25, 0], ["C", "2c", 0.25, 0.25, 0.6398], ["C", "2c", 0.25, 0.25, 0.8364]], "relaxed_in": "r²SCAN", "starting_structure": "a calculated one from the Materials Project"}, "ground_state": {"method": "r²SCAN", "program": "dft", "energy_above_hull_meV_per_atom": 20}, "notes_on_the_results": {"notes": ["By their coarse meshes of k-points, the list's energies can be several meV off.", "This is the lowest state found from 14 collinear starts. The list's distances and energies, per U or Ni atom, are from rougher runs with fewer k-points, on the structure relaxed from parallel spins. With the two compared states relaxed and with the full k-points, the best other state lies 19.3 meV per U or Ni atom higher. The list leaves out further states, from +39 up."]}}